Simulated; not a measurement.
{"formula": "Y4Rh3Ge", "space_group": "Pmm2", "property": "electric field gradients and quadrupole couplings", "method": {"name": "r²SCAN", "program": "dft", "known_error": "In our tests on 74 crystals, 83 quadrupole couplings of various elements lay typically 10% from the measured ones, and within 25% four times in five, though small ones can be far off."}, "notes": ["The gradients are for atoms at rest. Vzz is the tensor's principal value of largest size. A coupling is the size of eQVzz/h, for the isotope's tabulated quadrupole moment Q (Stone, IAEA, INDC(NDS)-0833, 2021). A site's number counts its element's sites in the structure's order."], "caution": "Some of these results are doubtful; see the notes after them.", "values": {"sites": {"Y1": {"Vzz_1e21_V_per_m2": -0.78, "asymmetry": 0.7}, "Y2": {"Vzz_1e21_V_per_m2": 2.97, "asymmetry": 0.59}, "Y3": {"Vzz_1e21_V_per_m2": -2.62, "asymmetry": 0.88}, "Y4": {"Vzz_1e21_V_per_m2": -2.51, "asymmetry": 0.39}, "Rh1": {"Vzz_1e21_V_per_m2": 5.53, "asymmetry": 0.29}, "Rh2": {"Vzz_1e21_V_per_m2": 5.8, "asymmetry": 0.24}, "Rh3": {"Vzz_1e21_V_per_m2": 10.4, "asymmetry": 0.08}, "Ge": {"Vzz_1e21_V_per_m2": -0.76, "asymmetry": 0.18, "Vzz_axis": "along b", "isotope": "73Ge", "quadrupole_coupling_size_MHz": 3.61, "highest_NQR_line_MHz": 0.6}}}, "structure": {"cell": {"a": 3.906, "b": 4.166, "c": 10.644}, "sites": [["Y", "1a", 0, 0, 0], ["Y", "1b", 0, 0.5, 0.2899], ["Y", "1c", 0.5, 0, 0.5033], ["Y", "1d", 0.5, 0.5, 0.7789], ["Rh", "1a", 0, 0, 0.73], ["Rh", "1b", 0, 0.5, 0.5602], ["Rh", "1c", 0.5, 0, 0.2177], ["Ge", "1d", 0.5, 0.5, 0.07]], "relaxed_in": "r²SCAN", "starting_structure": "a calculated one from the Alexandria database"}, "ground_state": {"method": "r²SCAN", "program": "dft", "energy_above_hull_meV_per_atom": 60, "magnetic_order": "none"}, "notes_on_the_results": {"notes": ["By Löwdin's projections, Ge's p orbital along the axis of Vzz holds 1.06 electrons, and the two across it 1.08 each on average. These counts move charge from anions to cations, so they compare only between sites with like neighbours, and to about 0.03 electron. In our tests an imbalance of under 0.2 electron followed the gradient poorly.", "At Y1, Y2, Y3, Y4, Rh1, Rh2 and Rh3, a coarser mesh of k-points may change the gradient by up to a quarter, or by 0.04 × 10²¹ V/m² where it is small.", "Where the asymmetry is near 1, Vzz's sign and axis say little."]}, "run_times": {"this_property": ["r²SCAN single point with electric field gradients, 2 runs (8 atoms): 19 s (1,056 k-points) and 33 s (2,340 k-points) on 16 vCPUs (AMD EPYC).", "r²SCAN single point (8 atoms, 528 k-points): 49 s on 4 vCPUs (AMD EPYC).", "Together these used 17 vCPU-minutes."]}}